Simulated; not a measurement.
{"formula": "Sr2UO5", "space_group": "P2_1/c", "property": "electric field gradients and quadrupole couplings", "method": {"name": "r²SCAN", "program": "dft", "known_error": "In our tests on 74 crystals, 83 quadrupole couplings of various elements lay typically 10% from the measured ones, and within 25% four times in five, though small ones can be far off."}, "notes": ["The gradients are for atoms at rest. Vzz is the tensor's principal value of largest size. A coupling is the size of eQVzz/h, for the isotope's tabulated quadrupole moment Q (Stone, IAEA, INDC(NDS)-0833, 2021). A site's number counts its element's sites in the structure's order. The gradients are calculated with harder PAW data than usual, which can change the gradients at elements other than U by about a tenth.", "Spin–orbit coupling is left out, which can move the gradients at and beside U. In our tests it moved some heavy elements' by next to nothing, and Bi's in Bi₂Se₃ by over half.", "The remaining notes are on the crystal's structure and ground state.", "Where empty 5f levels set the gap, that in r²SCAN can be far narrower than a hybrid functional's, and we haven't tested it against measurement.", "With spin–orbit coupling a gap in r²SCAN is usually too narrow, so it needn't be nearer the real one than the gap without."], "caution": "Some of these results are doubtful; see the notes after them.", "values": {"sites": {"Sr1": {"Vzz_1e21_V_per_m2": 2.87, "asymmetry": 0.2, "isotope": "87Sr", "quadrupole_coupling_size_MHz": 21.2, "highest_NQR_line_MHz": 3.52}, "Sr2": {"Vzz_1e21_V_per_m2": 3.31, "asymmetry": 0.91, "isotope": "87Sr", "quadrupole_coupling_size_MHz": 24.4, "highest_NQR_line_MHz": 3.78}, "U1": {"Vzz_1e21_V_per_m2": 49.4, "asymmetry": 0.54, "Vzz_axis": "at 62° to its shortest bond (to O)"}, "U2": {"Vzz_1e21_V_per_m2": -46.4, "asymmetry": 0.31, "Vzz_axis": "at 74° to its shortest bond (to O)"}, "O1": {"Vzz_1e21_V_per_m2": -1.47, "asymmetry": 0.87, "isotope": "17O", "quadrupole_coupling_size_MHz": 0.909, "highest_NQR_line_MHz": 0.246}, "O2": {"Vzz_1e21_V_per_m2": -1.97, "asymmetry": 0.27, "isotope": "17O", "quadrupole_coupling_size_MHz": 1.22, "highest_NQR_line_MHz": 0.36}, "O3": {"Vzz_1e21_V_per_m2": -1.26, "asymmetry": 0.67, "isotope": "17O", "quadrupole_coupling_size_MHz": 0.778, "highest_NQR_line_MHz": 0.217}, "O4": {"Vzz_1e21_V_per_m2": -1.96, "asymmetry": 0.09, "isotope": "17O", "quadrupole_coupling_size_MHz": 1.21, "highest_NQR_line_MHz": 0.362}, "O5": {"Vzz_1e21_V_per_m2": -2.18, "asymmetry": 0.51, "isotope": "17O", "quadrupole_coupling_size_MHz": 1.35, "highest_NQR_line_MHz": 0.387}}}, "structure": {"cell": {"a": 8.1, "b": 5.678, "c": 11.928, "beta": 108.52}, "sites": [["Sr", "4e", 0.1566, 0.0689, 0.3186], ["Sr", "4e", 0.339, -0.0011, 0.6377], ["U", "2a", 0, 0, 0], ["U", "2b", 0.5, 0, 0], ["O", "4e", 0.0184, 0.2401, 0.6207], ["O", "4e", 0.1081, 0.7086, 0.642], ["O", "4e", 0.2507, 0.1538, 0.9986], ["O", "4e", 0.3948, 0.7019, 0.9262], ["O", "4e", 0.4449, 0.1703, 0.8349]], "relaxed_in": "r²SCAN", "starting_structure": "a calculated one from the Materials Project"}, "ground_state": {"method": "r²SCAN", "program": "dft", "energy_above_hull_meV_per_atom": 0, "magnetic_order": "none"}, "notes_on_the_results": {"notes": ["Where the asymmetry is near 1, Vzz's sign and axis say little."]}, "run_times": {"this_property": ["r²SCAN single point with electric field gradients (32 atoms, 80 k-points, 800 eV cutoff): 49 s on 16 vCPUs (AMD EPYC)."]}}